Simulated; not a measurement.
{"fragment": "BH2N(CH3)2", "formula": "BC2H8N", "face": "Mo(111)", "about": "Part of a network of reactions for the thermal atomic layer deposition of Mo on itself. The slab was cut from the crystal at rev-vdW-DF2's lattice (a = 3.149 Å), and is 9.7 Å thick, with its lowest 50% of atoms held. In rev-vdW-DF2 its surface energy is 8% above that of the lowest face that was tried, (110). In rev-vdW-DF2's tests of this slab with Cl, CO and an adatom, a finer k-mesh than the energies' moved an energy of adsorption by up to 0.03 eV (1.5%), a wider cell (where the site was the same) by 0.010 eV (0.6%), and more held layers by 0.06 eV (3.7%), where the percentages are of those energies' mean size.", "method": "Plane-wave PAW DFT. rev-vdW-DF2 made the structures and vibrations, from starts that learned potentials proposed, and r²SCAN+rVV10, optB88-vdW and RPBE are single points on those structures. optB88-vdW is close kin to rev-vdW-DF2, so their agreement shows little, and RPBE has no dispersion, so it binds large fragments too weakly. A star marks what is adsorbed. Each fragment is alone in its cell on a clean face, where a film that grows is crowded and rough. Energies are electronic, with no zero-point energy unless they say so. The slab is Mo84, with its lowest 42 atoms held, in a cell of 1.20 nm² by 27.5 Å, with a dipole correction. Its k-mesh is 2×2 shifted for structures and 3×3 shifted for energies, which are extrapolated from a Gaussian smearing of 0.2 eV. Each energy had a search for lower electronic states. rev-vdW-DF2's also tested for a magnet, and the other methods have spin only where it found one. Free molecules and solids were relaxed in rev-vdW-DF2 too, in cells and meshes of their own, and each method has one cutoff for them and the slab. Atoms count as bonded within 1.22 times the sum of their covalent radii plus 0.1 Å, and hollows of different stacking aren't told apart. Wavenumbers are with the slab held still, so by the reduced mass the stretch of a bond to one of its atoms is too low, by up to about half where that atom is much the lighter.", "search": "The learned potential PET-MAD relaxed 112 starts, which were made by docking it at random sites. It then tried 64 changes to the lowest. Another learned potential relaxed 144 more starts. DFT relaxed 5 of the proposed structures.", "known_errors": ["Against 9 binding energies of H, O and small molecules on Ru, Rh and Ir, derived from measurements, the mean absolute error was 0.33 eV (29% of the mean size) in rev-vdW-DF2, 0.49 (43%) in r²SCAN+rVV10, 0.33 (29%) in optB88-vdW and 0.29 (25%) in RPBE. In rev-vdW-DF2, all of them were too strong. RPBE's error is mostly that of NH₃ and two alkanes, which it binds too weakly or not at all. In rev-vdW-DF2, 7 differences between them of over 0.2 eV (0.61 on average) were 25% off, and 100% had the right sign. So rev-vdW-DF2 missed our pass mark (0.2 eV and 25%, with differences under 50% off and 85% right in sign). Trends between faces are barely tested. No measured case had a halogen, a precursor or a large ligand, or was on Mo or a compound.", "A random 75 early fragments were searched again, about three times as hard and from another seed. In rev-vdW-DF2 that found a state over 0.1 eV lower (3% of a mean formation energy) in 6 of them, by at most 0.8 eV. The larger ones among them had had about 50 to 65 starts on PET-MAD, where later ones have 112."], "first_starts_that_became_something_else_on_PET-MAD": {"BHN(CH3)2* + H*": 1}, "adsorption_energy_eV": {"reaction": "BH2N(CH3)2(g) → BH2N(CH3)2*", "rev-vdW-DF2": -1.92, "r²SCAN+rVV10": -2.22, "optB88-vdW": -1.78, "RPBE": -0.77, "range": "1.45 eV, 87% of their mean size (0.44 eV without RPBE)", "signs": "agree"}, "formation_energy_eV": {"reaction": "BH3(g) + NH3(g) + 2 CH4(g) → BH2N(CH3)2* + 3 H2(g)", "rev-vdW-DF2": -1.71, "r²SCAN+rVV10": -1.73, "optB88-vdW": -1.58, "RPBE": -0.05, "range": "1.68 eV, 133% of their mean size (0.15 eV without RPBE)", "signs": "agree"}, "desorption": {"about": "Whole, by detailed balance with an ideal gas, assuming that every collision sticks with no barrier, on 15 sites a nm². It may react sooner. The adsorbate's atoms vibrate harmonically on a rigid slab, with imaginary modes and those under 50 cm⁻¹ raised to that, which understates the entropy of what is loosely bound.", "°C": [200, 300, 400], "rev-vdW-DF2_zero_point_change_on_adsorbing_eV": -0.05, "free_energy_of_adsorption_at_10_Pa_eV": {"rev-vdW-DF2": [-0.65, -0.38, -0.11], "r²SCAN+rVV10": [-0.95, -0.67, -0.4], "optB88-vdW": [-0.51, -0.24, 0.03], "RPBE": [0.5, 0.77, 1.04]}, "log10_rate_constant_per_s": {"rev-vdW-DF2": [-2.9, 0.6, 3.1], "r²SCAN+rVV10": [-6.1, -1.9, 0.9], "optB88-vdW": [-1.4, 1.9, 4.2], "RPBE": [9.4, 10.8, 11.8], "range": [15.5, 12.7, 10.9], "range_without_RPBE": [4.7, 3.8, 3.3]}}, "in_rev-vdW-DF2": {"bonded": "B to 4 Mo; H to 1 Mo (×2); N to 1 Mo", "bonds_to_the_slab_Å": {"B1–Mo(s)": [2.46, 2.62, 2.63, 2.78], "H2–Mo(s)": [1.92], "H3–Mo(s)": [1.92], "N4–Mo(s)": [2.24]}, "own_bonds_Å": {"B1–H2": 1.32, "B1–H3": 1.32, "B1–N4": 1.58, "N4–C5": 1.48, "N4–C9": 1.48}, "bader_charge_e": -0.75, "bader_charges_e": {"B1": 1.05, "N4": -1.32, "C5": 0.29, "C9": 0.29}, "work_function_eV": {"clean": 4.27, "with_it": 3.81}, "d_band_centre_of_the_bonded_atoms_when_clean_eV": -0.14, "largest_move_of_a_slab_atom_Å": 0.08, "wavenumbers_cm-1": "86 113 142 173 212 239 255 319 436 458 492 640 695 865 912 1008 1072 1109 1140 1205 1288 1376 1378 1406 1411 1425 1431 1442 1673 1730 2880 2883 2945 2949 2981 2982", "poses_and_their_eV_above_it_on_the_structures_mesh": [["B to 4 Mo; H to 1 Mo (×2); N to 1 Mo", 0.0], ["B to 3 Mo; H to 1 Mo (×2); N to 1 Mo", 0.03], ["B to 3 Mo; H to 1 Mo (×2); N to 1 Mo", 0.06]], "structure_Å": "B1 0.00 0.00 0.96; H2 -0.53 1.10 1.47; H3 -0.89 -0.83 1.48; N4 1.28 -0.24 1.86; C5 1.25 -1.44 2.71; H6 0.90 -2.31 2.12; H7 2.25 -1.66 3.10; H8 0.55 -1.30 3.56; C9 1.68 0.91 2.70; H10 1.68 1.83 2.11; H11 2.70 0.74 3.10; H12 0.98 1.02 3.55; Mo(s) 0.10 -0.01 -1.49; Mo(s) -1.54 -1.90 0.03; Mo(s) -0.73 2.34 0.03; Mo(s) 2.59 -0.48 0.06"}, "run_times": ["a search for a fragment's poses with the learned potential PET-MAD (96 atoms): 588 s on 16 vCPUs (Intel Xeon).", "relaxations with a learned potential, and not DFT (96 atoms): 26 s on one shared H100.", "rev-vdW-DF2 relaxation of a slab, 6 runs (84 to 96 atoms): 71 to 1,053 s each on 16 vCPUs (AMD EPYC, Intel Xeon).", "rev-vdW-DF2 single point on a slab, with a search for lower electronic states, 3 runs (84 to 96 atoms): 73 to 595 s each on 16 vCPUs (AMD EPYC, Intel Xeon).", "r²SCAN+rVV10 single point on a slab, with a search for lower electronic states, 2 runs (84 to 96 atoms): 220 to 548 s each on 16 vCPUs (AMD EPYC, Intel Xeon).", "optB88-vdW single point on a slab, with a search for lower electronic states, 2 runs (84 to 96 atoms): 70 to 149 s each on 16 vCPUs (AMD EPYC, Intel Xeon).", "RPBE single point on a slab, with a search for lower electronic states, 2 runs (84 to 96 atoms): 80 to 257 s each on 16 vCPUs (AMD EPYC, Intel Xeon).", "a run of the DFT code that needed more memory (96 atoms): 573 s on 16 vCPUs (AMD EPYC).", "rev-vdW-DF2 single point on a slab, with a search for lower electronic states (96 atoms): 527 s on 32 vCPUs (AMD EPYC).", "rev-vdW-DF2 force constants of an adsorbate by finite differences in the DFT code, 2 runs (96 atoms): 1,083 to 5,032 s each on 16 vCPUs (AMD EPYC, Intel Xeon)."]}